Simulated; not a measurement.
{"step": "BH2F* → BH2* + F*", "face": "Mo(111)", "about": "Part of a network of reactions for the thermal atomic layer deposition of Mo on itself. The slab was cut from the crystal at rev-vdW-DF2's lattice (a = 3.149 Å), and is 9.7 Å thick, with its lowest 50% of atoms held. In rev-vdW-DF2 its surface energy is 8% above that of the lowest face that was tried, (110). In rev-vdW-DF2's tests of this slab with Cl, CO and an adatom, a finer k-mesh than the energies' moved an energy of adsorption by up to 0.03 eV (1.5%), a wider cell (where the site was the same) by 0.010 eV (0.6%), and more held layers by 0.06 eV (3.7%), where the percentages are of those energies' mean size.", "method": "Plane-wave PAW DFT in our DFT code. rev-vdW-DF2 made the structures and vibrations, from starts that learned potentials proposed, and r²SCAN+rVV10, optB88-vdW and RPBE are single points on those structures. optB88-vdW is close kin to rev-vdW-DF2, so their agreement shows little, and RPBE has no dispersion, so it binds large fragments too weakly. A star marks what is adsorbed. Each fragment is alone in its cell on a clean face, where a film that grows is crowded and rough. Energies are electronic, with no zero-point energy unless they say so. The slab is Mo84, with its lowest 42 atoms held, in a cell of 1.20 nm² by 25 Å, with a dipole correction. Its k-mesh is 2×2 shifted for structures and 3×3 shifted for energies, which are extrapolated from a Gaussian smearing of 0.2 eV. Each energy had a search for lower electronic states. rev-vdW-DF2's also tested for a magnet, and the other methods have spin only where it found one. Wavenumbers are with the slab held still, so by the reduced mass the stretch of a bond to one of its atoms is too low, by up to about half where that atom is much the lighter. Reactants and products are each at their lowest found, and apart, from runs that aren't among those timed here. Free molecules and solids were relaxed in rev-vdW-DF2 too, in cells and meshes of their own, and each method has one cutoff for them and the slab. Atoms count as bonded within 1.22 times the sum of their covalent radii plus 0.1 Å, and hollows of different stacking aren't told apart.", "search": "The learned potential PET-MAD began 18 scans and 40 guesses with the bonds half made, and refined the lowest, which it also tried at 24 other places. Another learned potential climbed from 32 copies of the lowest tops. DFT tried 1 of the lowest paths, and a lower one may exist. Moves between sites and conformers are taken to be faster than the step. One calculator jumped between all these structures, which is the likely cause of any warning on its trajectory's energy.", "known_errors": ["Against 15 barriers of small molecules on Ru, Rh, Ir and NiAl, derived from measurements (three are those of functionals that match molecular beams, one of them RPBE), the mean absolute error was 0.41 eV (46% of the mean size) in rev-vdW-DF2, 0.50 (55%) in r²SCAN+rVV10, 0.35 (39%) in optB88-vdW and 0.16 (18%) in RPBE. On average rev-vdW-DF2 put the 7 from the gas 0.56 eV (77%) too low, the 5 splittings on the surface 0.29 eV (31%) too low and the 3 recombinations 0.28 eV (22%) too high. In rev-vdW-DF2, 29 differences between them of over 0.2 eV (0.87 on average) were 58% off, and 86% had the right sign. So rev-vdW-DF2 missed our pass mark (0.2 eV and 25%, with differences under 50% off and 85% right in sign). RPBE met it. Trends between faces are barely tested. No measured case had a halogen, a precursor or a large ligand, or was on Mo or a silicide.", "A random 162 steps were searched again on PET-MAD alone, about three times as hard and from another seed. In rev-vdW-DF2 its top was over 0.1 eV lower (about 14% of a typical barrier) in 24, and that much higher in 11. Only 10 of the lower ones were converged saddles that lead to the products, and those were at most 0.5 eV lower.", "As a test of the program alone, VASP made r²SCAN+rVV10 single points on the same structures for 1099 steps of smaller fragments without spin. Its barriers differed from our DFT code's by a mean 0.004 eV (0.6% of their mean size), and by at most 0.03."], "outcome": "The top is a saddle that was converged on DFT's forces, with a negative curvature along its mode. DFT relaxations from its two sides gave the structures before and after it. Those could stop at 0.05 eV/Å, so either may be a shelf and no true minimum.", "top_above_the_reactants_eV": {"rev-vdW-DF2": 0.09, "r²SCAN+rVV10": 0.1, "optB88-vdW": 0.09, "RPBE": 0.05, "range": "0.05 eV, of values near zero (0.01 eV without RPBE)"}, "top_above_the_free_molecule_eV": {"rev-vdW-DF2": -1.87, "r²SCAN+rVV10": -2.15, "optB88-vdW": -1.72, "RPBE": -1.25, "range": "0.90 eV, 52% of their mean size (0.43 eV without RPBE)", "signs": "agree"}, "reaction_energy_eV": {"rev-vdW-DF2": -0.61, "r²SCAN+rVV10": -0.61, "optB88-vdW": -0.62, "RPBE": -0.82, "range": "0.21 eV, 32% of their mean size (0.01 eV without RPBE)", "signs": "agree"}, "rates": {"about": "By transition-state theory, at kT/h over the highest in free energy of the top and the two sides, with no tunnelling, diffusion or count of equivalent paths. Where two fragments meet, a constant is per site, and is to be multiplied by both coverages. The adsorbate's atoms vibrate harmonically on a rigid slab, with imaginary modes and those under 50 cm⁻¹ raised to that, which understates the entropy of what is loosely bound.", "°C": [200, 300, 400], "forward": {"rev-vdW-DF2_zero_point_change_to_the_top_eV": -0.03, "rev-vdW-DF2_prefactor_over_the_top_at_300_°C_per_s": "7.2e+12", "log10_rate_constant_per_s": {"rev-vdW-DF2": [12.2, 12.3, 12.5], "r²SCAN+rVV10": [12.0, 12.2, 12.3], "optB88-vdW": [12.1, 12.3, 12.4], "RPBE": [12.5, 12.6, 12.7], "range": [0.5, 0.4, 0.4], "range_without_RPBE": [0.2, 0.1, 0.2]}}, "backward": {"rev-vdW-DF2_zero_point_change_to_the_top_eV": 0.01, "rev-vdW-DF2_prefactor_over_the_top_at_300_°C_per_s": "1.8e+12", "log10_rate_constant_per_s": {"rev-vdW-DF2": [4.7, 6.0, 6.9], "r²SCAN+rVV10": [4.6, 5.9, 6.8], "optB88-vdW": [4.6, 5.9, 6.8], "RPBE": [2.9, 4.5, 5.6], "range": [1.8, 1.5, 1.3], "range_without_RPBE": [0.1, 0.1, 0.1]}}, "from_the_gas": {"about": "Of an ideal gas that is trapped at every collision, and then either leaves or takes this step, on 15 sites a nm².", "collisions_per_site_and_s_at_10_Pa": [14000.0, 13000.0, 12000.0], "log10_chance_per_collision": {"rev-vdW-DF2": [0.0, 0.0, 0.0], "r²SCAN+rVV10": [0.0, 0.0, 0.0], "optB88-vdW": [0.0, 0.0, 0.0], "RPBE": [0.0, 0.0, 0.0], "range": [0.0, 0.0, 0.0], "range_without_RPBE": [0.0, 0.0, 0.0]}}}, "in_rev-vdW-DF2": {"apart": {"BH2F*": "B to 3 Mo; H to 1 Mo (×2); F to 1 Mo", "BH2*": "B to 4 Mo; H to 1 Mo (×2)", "F*": "F to 1 Mo"}, "along_the_path": {"before": {"eV_against_the_top_on_the_structures_mesh": -0.08, "parting_B1–F4_Å": 1.53, "bonded": "B to 3 Mo; H to 1 Mo (×2); F to 1 Mo"}, "top": {"eV_against_the_top_on_the_structures_mesh": 0.0, "parting_B1–F4_Å": 1.84, "bonded": "B to 4 Mo; H to 1 Mo (×2); F to 1 Mo"}, "after": {"eV_against_the_top_on_the_structures_mesh": -0.75, "parting_B1–F4_Å": 3.58, "bonded": "B to 4 Mo; H to 1 Mo (×2); F to 1 Mo"}}, "at_the_top": {"bonds_to_the_slab_Å": {"B1–Mo(s)": [2.29, 2.47, 2.47, 2.76], "H2–Mo(s)": [1.93], "H3–Mo(s)": [1.94], "F4–Mo(s)": [2.07]}, "own_bonds_Å": {"B1–H2": 1.3, "B1–H3": 1.3, "B1–F4": 1.84}, "bader_charge_e": -1.09, "bader_charges_e": {"B1": 0.73, "H2": -0.54, "H3": -0.55, "F4": -0.73}, "work_function_eV": {"clean": 4.27, "with_it": 4.46}, "d_band_centre_of_the_bonded_atoms_when_clean_eV": -0.15, "largest_move_of_a_slab_atom_Å": 0.09, "wavenumbers_cm-1": "310i 120 190 353 377 433 594 757 1203 1417 1827 1842", "structure_Å": "B1 0.00 0.00 0.77; H2 1.03 -0.33 1.49; H3 -0.48 0.96 1.49; F4 -1.03 -1.20 1.71; Mo(s) -0.19 -0.22 -1.50; Mo(s) 1.53 1.76 -0.71; Mo(s) -1.01 2.13 0.04; Mo(s) 2.26 -0.68 0.04; Mo(s) -1.85 -2.14 0.05"}}, "notes": ["No barrier was sought between the gas and its adsorbed state."], "run_times": ["a search for a fragment's poses with the learned potential PET-MAD (88 atoms): 367 s on 16 vCPUs (Intel Xeon).", "a search for a step's saddles with the learned potential PET-MAD (88 atoms): 763 s on 16 vCPUs (AMD EPYC).", "rev-vdW-DF2 search for a saddle and its ends in our DFT code, with the learned potential PET-MAD choosing the steps (88 atoms): 855 s on 16 vCPUs (AMD EPYC).", "rev-vdW-DF2 relaxation of a slab in our DFT code (84 atoms): 71 s on 16 vCPUs (Intel Xeon).", "rev-vdW-DF2 single point on a slab in our DFT code, with a search for lower electronic states, 3 runs (84 to 88 atoms): 55 to 929 s each on 16 vCPUs (AMD EPYC, Intel Xeon).", "r²SCAN+rVV10 single point on a slab in our DFT code, with a search for lower electronic states, 2 runs (84 to 88 atoms): 183 to 304 s each on 16 vCPUs (AMD EPYC).", "optB88-vdW single point on a slab in our DFT code, with a search for lower electronic states, 2 runs (84 to 88 atoms): 81 to 88 s each on 16 vCPUs (AMD EPYC, Intel Xeon).", "RPBE single point on a slab in our DFT code, with a search for lower electronic states, 2 runs (84 to 88 atoms): 145 to 168 s each on 16 vCPUs (Intel Xeon).", "searches for saddles and their ends with a learned potential, and not DFT (88 atoms): 15 s on one shared H100.", "rev-vdW-DF2 force constants of an adsorbate by finite differences in our DFT code (88 atoms): 706 s on 16 vCPUs (AMD EPYC)."]}